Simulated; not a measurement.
{"formula": "KLuGeS4", "space_group": "P2_1", "property": "spin–orbit splittings at the band edges", "method": {"name": "r²SCAN with spin–orbit coupling", "program": "dft", "known_error": "In our tests on 11 semiconductors with no atom heavier than tellurium, r²SCAN's split-off energies were typically 5% under the measured ones (in Carrier and Wei, arXiv:cond-mat/0403409), while its gaps are usually too narrow, and its spin splittings have had only one test against measurement (Sakano et al., arXiv:1205.3005)."}, "notes": ["The bands, and so the gap, were made self-consistent with spin–orbit coupling, with no atom moved.", "Coordinates of k are in the reciprocal axes of the conventional cell.", "The remaining notes are on the crystal's structure and ground state.", "The gap in r²SCAN+rVV10 is typically 20 to 30% too narrow, by our tests."], "values": {"r²SCAN_gap_without_the_coupling_eV": 2.87, "r²SCAN_gap_with_the_coupling_eV": 2.86, "valence_top_at": "near k = (0, 0, 0.04)", "conduction_bottom_at": "zone-boundary point k = (0.5, 0, 0)", "valence_spin_splitting_meV": 3, "valence_spin_splitting_coefficient_α_eV_Å": 0.05, "conduction_spin_splitting_meV": 0, "conduction_spin_splitting_coefficient_α_eV_Å": "under 0.05"}, "structure": {"cell": {"a": 6.373, "b": 6.593, "c": 8.489, "beta": 107.89}, "sites": [["K", "2a", 0.2422, 0, 0.4384], ["Lu", "2a", 0.2697, 0.9844, 0.9486], ["Ge", "2a", 0.278, 0.5198, 0.1745], ["S", "2a", 0.0592, 0.5894, 0.9237], ["S", "2a", 0.0729, 0.522, 0.3377], ["S", "2a", 0.468, 0.2602, 0.7822], ["S", "2a", 0.4899, 0.2484, 0.2009]], "relaxed_in": "r²SCAN+rVV10", "starting_structure": "a calculated one from the Open Quantum Materials Database"}, "ground_state": {"method": "r²SCAN+rVV10", "program": "dft", "energy_above_hull_meV_per_atom": 0, "magnetic_order": "none"}, "notes_on_the_results": {"notes": ["Without the coupling, neither edge is a threefold level that lies clear of the other bands, so no split-off energy is given.", "Spins at the valence edge: the band's two branches lie 2.8 meV apart. The edge lies 0.032 Å⁻¹ from Γ, where time reversal makes them meet, and under 1 meV higher than the band there. Near Γ they part by 2αk, with a linear coefficient α of 0.05 eV Å along [3 0 2], under 0.05 along [1 0 −1], and next to nothing at right angles to both. The spins point towards the point or away from it, in a radial pattern. Their component along any one axis makes up at most 83% of their squared length, with each direction of k weighted by its splitting squared. But the spin–orbit field that splits the branches keeps less to one axis than the spins do, since they follow it more fully along some axes than along others. The field's share, which is the largest α² over the sum of α² along α's three principal axes, is 80%, and counts as the overall share. Rashba's pattern makes up 9% of the spins' squared length, with the same weights.", "Spins at the conduction edge: the band's two branches lie within 1 meV of each other. Near the zone-boundary point k = (0.5, 0, 0) they have no splitting that is linear in k, or one with a coefficient under 0.05 eV Å. The fit gives about 0.026, which is too small to be resolved here."]}, "run_times": {"this_property": ["r²SCAN single point (14 atoms, 30 k-points): 32 s on 4 vCPUs (Intel Xeon).", "r²SCAN single point (14 atoms, 120 k-points): 15 s on 16 vCPUs (Intel Xeon).", "r²SCAN single point with band energies (14 atoms, 30 k-points, bands at 75 k-points): 9 s on 16 vCPUs (AMD EPYC).", "r²SCAN single point with band energies, 2 runs (14 atoms, 30 k-points): 23 s (bands at 10 k-points) and 40 s (bands at 20 k-points) on 4 vCPUs (Intel Xeon).", "r²SCAN+SOC single point with band energies (14 atoms, 30 k-points, with a search for the band edges over many further k-points): 2.5 min on 16 vCPUs (Intel Xeon).", "Together these used 53 vCPU-minutes."]}}